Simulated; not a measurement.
{"formula": "Ba4AuZn", "space_group": "P4/mmm", "property": "electric field gradients and quadrupole couplings", "method": {"name": "r²SCAN+rVV10", "program": "dft", "known_error": "These runs use the DFT code's usual PAW data, as the ground state did."}, "notes": ["The gradients are for atoms at rest. Vzz is the tensor's principal value of largest size. A coupling is the size of eQVzz/h, for the isotope's tabulated quadrupole moment Q (Stone, IAEA, INDC(NDS)-0833, 2021). A site's number counts its element's sites in the structure's order.", "Spin–orbit coupling is left out, which can move the gradients at and beside Au. In our tests it moved some heavy elements' by next to nothing, and Bi's in Bi₂Se₃ by over half.", "The gradients are those of the magnetic state, whose order, uneven filling of the orbitals or slight distortion can give a site a gradient or an asymmetry that the structure's symmetry forbids. Where it makes a site's atoms differ, the largest is given. An NQR line leaves out the hyperfine field of that order, which would split it."], "caution": "Some of these results are doubtful; see the notes after them.", "structure": {"cell": {"a": 4.056, "c": 15.2}, "sites": [["Ba", "2g", 0, 0, 0.3735], ["Ba", "2h", 0.5, 0.5, 0.1223], ["Au", "1a", 0, 0, 0], ["Zn", "1d", 0.5, 0.5, 0.5]], "relaxed_in": "r²SCAN+rVV10", "starting_structure": "a calculated one from the Alexandria database"}, "values": {"sites": {"Ba1": {"Vzz_1e21_V_per_m2": -1.35, "asymmetry": 0.0, "isotope": "137Ba", "quadrupole_coupling_size_MHz": 7.68, "highest_NQR_line_MHz": 3.84}, "Ba2": {"Vzz_1e21_V_per_m2": 0.04, "asymmetry": 0.0, "isotope": "137Ba", "quadrupole_coupling_size_MHz": 0.247, "highest_NQR_line_MHz": 0.124}, "Au": {"Vzz_1e21_V_per_m2": 2.41, "asymmetry": 0.0, "Vzz_axis": "along c", "isotope": "197Au", "quadrupole_coupling_size_MHz": 31.9, "highest_NQR_line_MHz": 16.0}, "Zn": {"Vzz_1e21_V_per_m2": 1.17, "asymmetry": 0.0, "isotope": "67Zn", "quadrupole_coupling_size_MHz": 3.44, "highest_NQR_line_MHz": 1.03}}}, "ground_state": {"method": "r²SCAN+rVV10", "program": "dft", "energy_above_hull_meV_per_atom": 2, "magnetic_order": "ferromagnetic", "kind_of_order_is_decided_in_this_method": false}, "notes_on_the_results": {"notes": ["At Au, a coarser mesh of k-points changes the gradient by 6%.", "The gradient at Au is less sure than the known error says. Those of linear gold(I) were 11 to 38% too small, and those of square-planar gold(III) up to 1.9 mm/s off, most of all where the measured one is near zero.", "At Ba1, Ba2 and Zn, a coarser mesh of k-points may change the gradient by up to a quarter, or by 0.04 × 10²¹ V/m² where it is small.", "The remaining notes are on the crystal's structure and ground state.", "The magnetic order is undecided, since no order with opposed spins was tried. DFT often gives a metal weak moments that the real one lacks, so this one's may not be real."]}, "run_times": {"this_property": ["r²SCAN+rVV10 single point with electric field gradients (6 atoms, 1,568 k-points, spin-polarised): 6.4 min on 4 vCPUs (Intel Xeon).", "r²SCAN+rVV10 single point with electric field gradients on a coarser k-mesh as a check (6 atoms, 726 k-points, spin-polarised): 2.9 min on 4 vCPUs (Intel Xeon).", "Together these used 37 vCPU-minutes."]}}